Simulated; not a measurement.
{"formula": "Ca8Sb5Te", "space_group": "I-4", "property": "surface energy and work function", "of": {"face": "(1 1 0)", "terminations": ["Te, with Ca at 0.68 Å beneath it as cut", "Ca, with Sb at 0.13 Å, 2 Ca at 1.01 Å, Sb at 1.83 Å, Ca at 1.98 Å and Sb at 2.66 Å beneath it as cut"]}, "method": {"name": "r²SCAN+rVV10 on a slab", "program": "dft", "known_error": "In our r²SCAN tests, work functions were 0.2 eV too low on average and up to 0.7 (37 faces of 16 crystals), and five elements' mean surface energies within 21% of measurement; compounds' are untested."}, "notes": ["The surface stress is rough: in our test on one face of a metal, it went from 0.8 to 1.9 N/m with the mesh and the thickness.", "The slab's two sides differ, so its energy and stress are their means, and any pair of numbers is in the order of the terminations.", "The slab is bare and stoichiometric. A learned potential (PET-OMat) chose its cut and starting positions, from which r²SCAN+rVV10 relaxed it, with its middle held. A reconstruction may have been missed, and no other thickness was tried.", "The values leave out spin–orbit coupling."], "caution": "Some of these results are doubtful; see the notes after them.", "values": {"mean_surface_energy_J_per_m2": 0.8, "work_function_eV": null, "mean_tensile_surface_stress_averaged_over_directions_N_per_m": 0.0, "outer_atoms_move_out_from_slab_middle_A": [{"Te": 0.08}, {"Ca": -0.2}]}, "structure": {"cell": {"a": 9.424, "c": 9.438}, "sites": [["Ca", "8g", 0.0729, 0.1736, 0.3004], ["Ca", "8g", 0.0758, 0.3226, 0.9436], ["Sb", "2a", 0, 0, 0], ["Sb", "8g", 0.1275, 0.2511, 0.622], ["Te", "2c", 0, 0.5, 0.25]], "relaxed_in": "r²SCAN+rVV10", "starting_structure": "a calculated one from the Alexandria database", "slab": {"atoms": 28, "thickness_A": 13.3, "surface_cell": {"a": 8.17, "b": 8.17, "gamma": 109.4}}}, "ground_state": {"method": "r²SCAN+rVV10", "program": "dft", "energy_above_hull_meV_per_atom": 12, "magnetic_order": "none"}, "notes_on_the_results": {"notes": ["The crystal has next to no gap, but the slab has one of 0.82 eV, and its Fermi level is taken at the middle of that. So its levels are unreliable, and aren't given as values.", "Relaxing forms new Sb–Sb bonds of 3.05 Å.", "The cut breaks 12.7 Ca–Sb (3.16 to 3.36 Å), 6.4 Ca–Ca (3.58 to 3.64 Å) and 6.4 Ca–Te (3.19 to 3.42 Å) bonds per nm², for the two new faces together.", "Another cut of this face gives 0.88 J/m², as the mean of its two sides.", "The remaining notes are on the crystal's structure and ground state.", "The ground state's Fermi level lies about 0.5 eV below a gap of about 1.4 eV, with 1 hole between them for every 14 atoms."]}, "run_times": {"this_property": ["The learned potential PET-OMat, first guess at the structure, which DFT may not use (14 atoms): 10 s on 4 vCPUs (AMD EPYC).", "The learned potential PET-OMat, screening and relaxations of candidate slabs, 4 runs (at most 112 atoms): from 52 s (1 face) to 4.3 min (13 faces) on 16 vCPUs, summing to 8.3 min.", "r²SCAN+rVV10 relaxation in a fixed cell, 6 runs (cell with vacuum): from 78 s (28 atoms, 25 k-points, 4 steps) to 3.7 min (28 atoms, 25 k-points, 5 steps) on 16 vCPUs, summing to 13 min.", "r²SCAN+rVV10 single point, 10 runs: from 70 s (14 atoms, 490 k-points) to 4.9 min (56 atoms, 28 k-points, cell with vacuum) on 16 vCPUs, summing to 23 min.", "r²SCAN+rVV10 single point with band energies, 2 runs (28 atoms, 49 k-points, bands at 20 k-points, cell with vacuum): 96 s to 3.2 min each on 16 vCPUs.", "Together these used 13 vCPU-hours.", "These runs were for 6 cuts of its faces together."]}}